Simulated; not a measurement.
{"material": "Pd(111) on Ta₂C(0001) (anti-CdI₂ structure)", "family": "metal films on ceramics with which they would react", "design": {"metal": "Pd(111)", "substrate": "Ta2C(0001)"}, "interface": "Pd(111) on Ta₂C(0001) (anti-CdI₂ structure)", "metal_structure": "fcc", "model": "A clean film on a clean face, at 0 K. It is strained to a common cell with at least six of its atoms to a layer, and never to a smaller one or a multiple of that, even where the two lattices match, so it usually meets the face at many different sites. The work of adhesion is the work to part them, or twice the metal's surface energy if that is less. The contact angle follows from it by the Young–Dupré equation.", "method": "r²SCAN+rVV10 with PAW at 450 eV, in the DFT code. The learned potential PET-MAD searched for the face's reconstruction and the film's placing, and DFT relaxed the lowest that it found, with the ceramic's lower half held and the film's outer layers rigid. There is no dipole correction. Each material's crystal and surface energy, and an insulator's band edges, were calculated once beforehand, and aren't among this design's timed runs.", "check_against_measurements": {"summary": "This method failed its check. On 45 pairs that would react, changes in the work of adhesion were 1.3 J/m² from those of liquid drops, mostly read at second hand, where 0.45 was allowed and predicting none gives 0.94. Under half of the large changes had the right sign. The drops' works were divided by 0.78, for temperature. A real drop lies on the products of its reaction, while this film lies on the unreacted crystal. The angle was not scored, and the height and any barrier are unchecked.", "properties": {}}, "work_of_adhesion_J_per_m2": 3.78, "work_to_part_J_per_m2": 5.61, "work_to_part_before_sides_relax_J_per_m2": 5.75, "work_to_part_by_PET_MAD_J_per_m2": 4.97, "given_back_as_sides_relax_J_per_m2": {"film": 0.1, "ceramic": 0.04}, "contact_angle_degrees": 0, "metal_surface_energy_J_per_m2": 1.89, "ceramic_surface_energy_mean_of_both_faces_J_per_m2": 3.41, "first_layer_above_highest_ceramic_atom_angstrom": 2.23, "first_layer_to_nearest_ceramic_atom": {"Pd–Ta": {"least_angstrom": 2.46, "mean_angstrom": 2.57, "film_atoms": 9, "film_atoms_near_the_least": 9, "near_means_within_angstrom": 0.35}, "Pd–C": {"least_angstrom": 3.45, "mean_angstrom": 3.67, "film_atoms": 9, "film_atoms_near_the_least": 7, "near_means_within_angstrom": 0.35}}, "in_the_top_angstrom_of_a_cell_of_the_bare_face": "1 Ta", "area_angstrom2": 58.4, "film_principal_strains": [-0.0056, -0.0056], "angle_as_laid_between_film_shortest_in_plane_bond_and_face_shortest_repeat_degrees": 19.1, "k_mesh": [4, 4, 1], "crystals": ["Ta₂C is indexed in P-3m1, with a = 3.103 Å, c = 4.933 Å, as DFT relaxed it. It started from the Crystallography Open Database's entry 8101059, which PET-MAD relaxed first."], "structure_relaxed_by_PET_MAD": {"cell_angstrom": [[1.551, -8.061, 0.0], [7.757, -2.687, 0.0], [0.0, 0.0, 27.519]], "elements": ["Ta", "Ta", "Ta", "Ta", "Ta", "Ta", "Ta", "C", "C", "C", "C", "C", "C", "C", "Ta", "Ta", "Ta", "Ta", "Ta", "Ta", "Ta", "Ta", "Ta", "Ta", "Ta", "Ta", "Ta", "Ta", "C", "C", "C", "C", "C", "C", "C", "Ta", "Ta", "Ta", "Ta", "Ta", "Ta", "Ta", "Pd", "Pd", "Pd", "Pd", "Pd", "Pd", "Pd", "Pd", "Pd", "Pd", "Pd", "Pd", "Pd", "Pd", "Pd", "Pd", "Pd", "Pd", "Pd", "Pd", "Pd", "Pd", "Pd", "Pd", "Pd", "Pd", "Pd", "Pd", "Pd", "Pd", "Pd", "Pd", "Pd", "Pd", "Pd", "Pd"], "positions_angstrom": [[6.207, -7.166, 5.5], [3.104, -7.166, 5.5], [4.656, -4.479, 5.5], [1.553, -4.479, 5.5], [3.104, -1.792, 5.5], [7.758, -4.479, 5.5], [7.758, -9.854, 5.5], [7.758, -8.062, 6.71], [4.655, -8.062, 6.71], [6.206, -5.375, 6.71], [3.104, -5.375, 6.71], [4.655, -2.688, 6.71], [1.552, -2.688, 6.71], [0.001, -0.0, 6.71], [4.654, -6.27, 7.956], [1.551, -6.27, 7.956], [3.103, -3.583, 7.956], [7.757, -6.27, 7.956], [1.551, -0.896, 7.956], [6.206, -3.583, 7.956], [6.206, -8.957, 7.956], [6.206, -7.169, 10.408], [3.103, -7.163, 10.398], [4.659, -4.486, 10.402], [1.558, -4.473, 10.408], [3.093, -1.788, 10.402], [7.752, -4.475, 10.411], [7.764, -9.844, 10.401], [7.769, -8.055, 11.672], [4.66, -8.082, 11.665], [6.21, -5.385, 11.679], [3.123, -5.357, 11.668], [4.656, -2.684, 11.616], [1.544, -2.678, 11.677], [9.287, -10.74, 11.666], [4.646, -6.312, 12.888], [1.597, -6.258, 12.888], [3.118, -3.534, 12.893], [7.765, -6.275, 12.891], [1.523, -0.858, 12.888], [6.159, -3.594, 12.891], [6.242, -8.987, 12.891], [5.19, -5.237, 15.15], [2.495, -4.556, 15.157], [7.729, -6.228, 15.339], [4.642, -2.66, 15.095], [2.125, -1.86, 15.158], [7.347, -3.55, 15.157], [5.614, -7.927, 15.148], [3.089, -7.139, 15.073], [8.14, -8.934, 15.147], [6.16, -6.526, 17.529], [3.607, -5.65, 17.461], [8.769, -7.456, 17.528], [5.686, -3.825, 17.48], [3.099, -2.983, 17.482], [8.276, -4.73, 17.532], [6.673, -9.224, 17.478], [4.106, -8.332, 17.461], [9.291, -10.106, 17.461], [7.218, -7.728, 19.772], [4.632, -6.833, 19.772], [2.047, -5.937, 19.772], [6.701, -5.041, 19.772], [4.115, -4.146, 19.772], [1.53, -3.25, 19.772], [6.184, -2.354, 19.772], [3.598, -1.458, 19.772], [1.013, -0.563, 19.772], [5.15, -5.34, 22.019], [2.564, -4.444, 22.019], [7.735, -6.236, 22.019], [4.632, -2.653, 22.019], [2.047, -1.757, 22.019], [7.218, -3.548, 22.019], [5.667, -8.027, 22.019], [3.081, -7.131, 22.019], [8.252, -8.923, 22.019]]}, "structure_relaxed_by_DFT": {"cell_angstrom": [[1.551, -8.061, 0.0], [7.757, -2.687, 0.0], [0.0, 0.0, 27.519]], "elements": ["Ta", "Ta", "Ta", "Ta", "Ta", "Ta", "Ta", "C", "C", "C", "C", "C", "C", "C", "Ta", "Ta", "Ta", "Ta", "Ta", "Ta", "Ta", "Ta", "Ta", "Ta", "Ta", "Ta", "Ta", "Ta", "C", "C", "C", "C", "C", "C", "C", "Ta", "Ta", "Ta", "Ta", "Ta", "Ta", "Ta", "Pd", "Pd", "Pd", "Pd", "Pd", "Pd", "Pd", "Pd", "Pd", "Pd", "Pd", "Pd", "Pd", "Pd", "Pd", "Pd", "Pd", "Pd", "Pd", "Pd", "Pd", "Pd", "Pd", "Pd", "Pd", "Pd", "Pd", "Pd", "Pd", "Pd", "Pd", "Pd", "Pd", "Pd", "Pd", "Pd"], "positions_angstrom": [[6.207, -7.166, 5.5], [3.104, -7.166, 5.5], [4.656, -4.479, 5.5], [1.553, -4.479, 5.5], [3.104, -1.792, 5.5], [7.758, -4.479, 5.5], [7.758, -9.854, 5.5], [7.758, -8.062, 6.71], [4.655, -8.062, 6.71], [6.206, -5.375, 6.71], [3.104, -5.375, 6.71], [4.655, -2.688, 6.71], [1.552, -2.688, 6.71], [0.001, -0.0, 6.71], [4.654, -6.27, 7.956], [1.551, -6.27, 7.956], [3.103, -3.583, 7.956], [7.757, -6.27, 7.956], [1.551, -0.896, 7.956], [6.206, -3.583, 7.956], [6.206, -8.957, 7.956], [6.204, -7.172, 10.426], [3.099, -7.164, 10.418], [4.654, -4.486, 10.424], [1.556, -4.472, 10.427], [3.091, -1.788, 10.424], [7.747, -4.475, 10.428], [7.76, -9.846, 10.422], [7.759, -8.056, 11.662], [4.654, -8.076, 11.66], [6.21, -5.38, 11.67], [3.114, -5.363, 11.664], [4.653, -2.686, 11.616], [1.544, -2.685, 11.668], [9.291, -10.742, 11.66], [4.651, -6.303, 12.904], [1.58, -6.258, 12.903], [3.116, -3.544, 12.907], [7.762, -6.275, 12.915], [1.523, -0.87, 12.904], [6.164, -3.588, 12.906], [6.229, -8.983, 12.904], [5.188, -5.237, 15.133], [2.488, -4.547, 15.143], [7.718, -6.222, 15.376], [4.632, -2.653, 15.064], [2.102, -1.857, 15.145], [7.335, -3.54, 15.146], [5.602, -7.925, 15.134], [3.081, -7.132, 15.032], [8.131, -8.914, 15.13], [6.154, -6.528, 17.5], [3.608, -5.649, 17.42], [8.769, -7.459, 17.498], [5.688, -3.826, 17.45], [3.099, -2.986, 17.452], [8.278, -4.728, 17.503], [6.673, -9.226, 17.449], [4.107, -8.337, 17.422], [9.289, -10.104, 17.423], [7.221, -7.733, 19.727], [4.635, -6.838, 19.727], [2.05, -5.942, 19.727], [6.704, -5.046, 19.727], [4.118, -4.15, 19.727], [1.532, -3.255, 19.727], [6.187, -2.359, 19.727], [3.601, -1.463, 19.727], [1.015, -0.568, 19.727], [5.152, -5.345, 21.974], [2.567, -4.449, 21.974], [7.738, -6.24, 21.974], [4.635, -2.658, 21.974], [2.05, -1.762, 21.974], [7.221, -3.553, 21.974], [5.67, -8.032, 21.974], [3.084, -7.136, 21.974], [8.255, -8.928, 21.974]]}, "work_of_adhesion_is_capped": "The calculated work to part is larger than the metal's own work of cohesion, so the work of adhesion is the latter. The work to part is the interface's, and a margin of under about 0.1 J/m² doesn't settle which would break first.", "notes_on_the_results": {"warnings": ["By PET-MAD's energies of known phases, these two would react, by 0.20 eV an atom. This is their contact before any new phase has grown."]}, "run_times": ["search of a film's placings with PET-MAD (78 atoms): 44 s on 16 vCPUs (AMD EPYC).", "r²SCAN+rVV10 relaxation of a slab, 5 runs (36 to 78 atoms): 35 to 297 s each on 16 vCPUs (Intel Xeon)."]}